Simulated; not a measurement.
{"formula": "Na3Ce2PuS6", "space_group": "C2/m", "property": "orbital make-up of the electronic states", "method": {"name": "r²SCAN, with Löwdin's projections of the states", "program": "our DFT code", "known_error": "In our tests on 61 crystals, our DFT code and VASP agreed within 0.05 eV on a centre and 1 point on a share nine times in ten, but another choice of orbitals often changes a share by 10 to 60% of itself, and typically moves a centre by 0.1 eV, or by 0.3 for an early metal's d and 0.7 for a metal's p."}, "notes": ["Our DFT code projects the states on free atoms' orbitals, made orthogonal by Löwdin's method, and our own script averages over energy, so counts and shares are approximate.", "A shell's centre is the mean energy of the middle 80% of its filled states, over all its element's atoms, and its marks are the means around their 10% and 90% points. Its count includes its share of the bonds, so a formally empty shell has one too.", "In reality the 5f states of Pu are much changed by spin–orbit coupling and by correlation, which are left out, so their figures are only a rough guide.", "The shares of the highest filled and the lowest empty state are means over any states that are degenerate with them. Those within 0.3 eV can differ, since a flatter band nearby can outweigh that state.", "The rest of the states lies in shells that aren't named, such as most elements' outer s, or in no orbital, as between the atoms. Most metals' empty p shells aren't projected on, so their neighbours' counts and shares take in part of that weight.", "The d shells of Ce and Pu are wide enough to take in part of the neighbours' states, so their weight in the filled states can be too high.", "These states are calculated without spin–orbit coupling, which would split Ce 4f.", "The remaining notes are on the crystal's structure and ground state.", "r²SCAN leaves the 4f electron of trivalent Ce at the Fermi level, which can make an insulator a metal. A partly filled 4f shell has several states in r²SCAN, and a calculation can end in one that is up to 0.1 eV per atom above the lowest.", "A partly filled 5f shell has several states in r²SCAN, and a calculation can end in one that is up to 0.1 eV per atom above the lowest, with another gap and another ranking of the magnetic orders.", "r²SCAN puts the filled 5f levels of plutonium too high and the empty ones too low, so the real gap may be much wider than r²SCAN's.", "r²SCAN can choose the wrong magnetic order, or give one to a crystal that really has none."], "caution": "The crystal's structure or ground state is in some doubt; see the notes after the results.", "structure": {"cell": {"a": 7.188, "b": 12.417, "c": 7.023, "beta": 109.87}, "sites": [["Na", "2a", 0, 0, 0], ["Na", "4g", 0, 0.3336, 0], ["Ce", "4h", 0, 0.1666, 0.5], ["Pu", "2d", 0, 0.5, 0.5], ["S", "4i", 0.2484, 0, 0.7333], ["S", "8j", 0.2424, 0.3357, 0.7338]], "relaxed_in": "r²SCAN", "starting_structure": "a calculated one from the Alexandria database"}, "values": {"filled_shells": {"Ce 5d": {"electrons_per_atom": 1.7, "centre_eV": null, "lower_mark_eV": null, "upper_mark_eV": -2.7}, "Ce 4f": {"electrons_per_atom": 1.2, "centre_eV": -0.29, "lower_mark_eV": -2.6, "upper_mark_eV": 0.0}, "Pu 6d": {"electrons_per_atom": 2.0, "centre_eV": null, "lower_mark_eV": null, "upper_mark_eV": -2.9}, "Pu 5f": {"electrons_per_atom": 5.3, "centre_eV": -1.14, "lower_mark_eV": -2.7, "upper_mark_eV": -0.6}, "S 3p": {"electrons_per_atom": 4.8, "centre_eV": -3.17, "lower_mark_eV": -4.2, "upper_mark_eV": -2.4}}, "shares_within_0.3_eV_of_the_valence_band_top_percent": {"Ce 4f": 98, "Pu 5f": 1}, "shares_within_0.3_eV_of_the_conduction_band_bottom_percent": {"Pu 5f": 85, "S 3p": 5, "Ce 4f": 5, "Ce 5d": 3, "the rest": 2}, "shares_of_the_highest_filled_state_percent": {"Ce 4f": 99}, "shares_of_the_lowest_empty_state_percent": {"Pu 5f": 85, "Ce 5d": 5, "Ce 4f": 5, "S 3p": 3, "the rest": 2}}, "ground_state": {"method": "r²SCAN", "program": "our DFT code", "energy_above_hull_meV_per_atom": 0, "magnetic_order": "antiferromagnetic"}, "notes_on_the_results": {"notes": ["Part of Ce 5d lies far down, among the s bands, which pull its lower mark down to −12.6 eV, and can pull its centre too, which comes out at −4.44 eV, so neither is given as a value.", "Part of Pu 6d lies far down, among the s bands, which pull its lower mark down to −12.9 eV, and can pull its centre too, which comes out at −5.26 eV, so neither is given as a value.", "Energies are from the valence-band top, and states are counted down to −12 eV, or −17 for Ce 5d, Pu 6d and S 3p. A shell may have gaps between its marks, so its centre is a mean and needn't be a level. Weight in a distant band can pull a mark far out, and the centre too.", "The remaining notes are on the crystal's structure and ground state.", "The ground state's moments on plutonium are the spins alone, without the orbital moments that spin–orbit coupling brings. The real moments on plutonium, and their order, may be quite different, or they may vanish."]}, "run_times": {"this_property": ["Our DFT code, r²SCAN single point with density of states (24 atoms, 75 k-points, 360-point k-mesh for the density of states, spin-polarised): 3.2 min on 16 vCPUs (Intel Xeon)."]}}